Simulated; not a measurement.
{"material": "amorphous SiO₂/largely crystalline HfO₂ with an oxide layer of 50% Al and 50% In", "family": "dipole layers between amorphous silica and largely crystalline hafnia", "design": {"dopant": "Al", "codopant": "In", "share": 50}, "added_cations_1e14_per_cm2": {"Al": 3.63, "In": 3.63}, "method": "Learned potentials made this structure. NEP89 quenched the two films, and PET-MAD relaxed them, and then, with every mass set to 25 u, melted the middle of the stack at 5000 K, held it at 3200 K for 4.5 ps, cooled it to 1400 K in 9 ps and then to 100 K, and relaxed it. r²SCAN at 500 eV (PAW, Γ point, dipole correction) then relaxed it for up to 12 steps, towards 0.12 eV/Å. Atoms tagged 0 stayed where the potentials put them, and those tagged 2 moved as one body. The undoped stacks' and crystalline oxides' values were calculated beforehand in the DFT code, with the same PAW files. A threshold shift is the vacuum step of a blank, which is the same stack with a layer of HfO₂, less this stack's.", "check_against_measurements": "This method missed its check: for six elements, differences between mean shifts were 0.32 V off, where 0.25 was allowed and predicting no change gives 0.44. That supports a large change's direction, and not its size. The other quantities are unchecked. Measured with Al alone, in other stacks: +40 mV for each 10¹⁴/cm² (Suarez-Segovia et al., IEEE Electron Device Letters), and +0.12 V for 0.56 nm of its oxide (Zheng et al., IEEE Transactions on Electron Devices, 2022). No measured shift was compared for In.", "limits": "There is no silicon channel, gate metal or fixed charge, and the layer was put at the interface by hand. The potentials have no explicit long-range electrostatics. PET-MAD's energies favour large dipoles more than r²SCAN's do, so it probably exaggerates differences between layers. The slab's free faces can set its gap. The melt's height is fixed by an assumed volume for each oxide, which the added thickness mostly repeats.", "note": "This is one small glass. Its step scatters from glass to glass by 0.6 to 1.2 V, depending on the layer, so only the mean of many is a prediction. A state's shares are as the DFT code divides it among the atoms, and another division would give other shares.", "zero_of_the_shifts": "The blank only adds HfO₂ to HfO₂, which should shift nothing, yet its vacuum step lies 0.26 ± 0.05 V from that of the stack with no layer, for an unknown cause. So the zero of these shifts is unsure by about that much, and those from the blank were mostly more negative than the measured ones.", "threshold_shift_of_all_cells_V": {"mean": 0.037, "standard_error": 0.075, "cells": 128, "mean_from_the_stack_with_no_layer": 0.302}, "r2SCAN": {"vacuum_step_hafnia_less_silica_eV": -0.323, "slab_gap_eV": 2.156, "highest_filled_state_shares": {"O": 0.95, "Si": 0.0, "Hf": 0.05, "Al": 0.0, "In": 0.0}, "lowest_empty_state_shares": {"O": 0.48, "Si": 0.0, "Hf": 0.1, "Al": 0.0, "In": 0.42}, "threshold_shift_V": -1.196, "largest_force_left_eV_per_angstrom": 0.066, "dopants": {"Al": {"effective_coordination_number": 4.38, "oxygen_bond_angstrom": 1.822, "share_of_its_oxygens_on_Si": 0.53, "share_of_its_oxygens_on_Hf": 0.4}, "In": {"effective_coordination_number": 4.24, "oxygen_bond_angstrom": 2.091, "share_of_its_oxygens_on_Si": 0.11, "share_of_its_oxygens_on_Hf": 0.83}}, "Si_O_Si_bridges": 41, "oxygens_on_one_Si": 14, "O_O_bonds": 0}, "structure_from_the_learned_potentials": {"cell_angstrom": [10.5, 10.5, 29.0], "elements": "O Si O Si O O O Si O O Si Si O O Si Si O Si O Si O O O O O O Si O O Si Si O Si O O O O O O O O O Si O Si Si Si Si O O O O O O O O Si Si O O O O Si Si O O Si O O O O Si O O Hf O Hf O O O O O O O Hf Hf O Hf O O O O O O O O O O O Hf O Hf O O O Hf Hf O Hf O Hf O O O O Hf O O O O O Hf Hf Hf O Hf O Hf O O O O O Hf Hf O Hf Hf Hf O Hf O Hf O Al O O Al In O O O O Al O O Al O In O O In In O", "tags": "10011010111001110001011000111001110010000001100101111000100010110011111012112111111111122212211122222221211122212221212122211111222121122221112211111111111111111111", "positions_angstrom": [[4.062, 1.468, 11.643], [8.084, 5.656, 6.806], [2.458, 1.23, 8.002], [0.455, 1.498, 12.23], [4.014, 5.958, 10.18], [4.621, 7.228, 5.711], [2.504, 3.423, 9.996], [8.967, 0.831, 7.391], [4.052, 7.968, 12.681], [5.664, 7.835, 10.412], [3.378, 4.495, 10.881], [7.81, 8.662, 7.008], [7.625, 8.585, 8.641], [8.384, 7.126, 10.724], [4.462, 9.352, 13.401], [6.463, 9.03, 9.715], [8.011, 5.58, 8.435], [2.859, 3.557, 5.973], [8.404, 7.239, 6.479], [6.721, 5.01, 13.855], [5.014, 1.647, 7.449], [0.975, 8.46, 13.517], [9.801, 2.607, 12.022], [6.356, 9.006, 6.376], [0.539, 3.223, 8.171], [4.599, 8.04, 8.175], [5.353, 2.398, 11.318], [9.132, 4.709, 10.671], [5.965, 5.971, 12.833], [5.016, 5.669, 6.125], [3.93, 6.607, 8.601], [7.338, 9.59, 10.965], [1.238, 7.386, 9.48], [1.689, 7.156, 10.964], [9.648, 1.973, 6.442], [4.716, 5.544, 7.703], [0.822, 0.797, 10.804], [10.43, 6.488, 9.159], [6.643, 5.344, 6.041], [5.637, 10.237, 8.964], [2.336, 6.854, 8.359], [2.965, 3.714, 7.585], [6.07, 1.26, 8.596], [6.389, 2.212, 12.527], [8.493, 8.57, 11.486], [10.417, 3.417, 6.652], [4.815, 8.59, 6.645], [6.625, 0.908, 13.454], [9.85, 0.458, 8.685], [9.806, 9.363, 11.041], [3.78, 2.328, 14.246], [2.81, 4.978, 12.269], [3.089, 10.359, 13.48], [3.967, 4.629, 5.378], [7.546, 1.38, 7.949], [0.984, 8.976, 9.25], [3.208, 1.517, 13.018], [3.644, 0.997, 6.86], [3.87, 9.921, 6.43], [9.304, 4.615, 6.421], [4.851, 3.905, 11.216], [1.226, 3.705, 5.67], [8.975, 6.018, 9.7], [9.364, 4.152, 12.148], [8.76, 9.914, 6.603], [3.258, 1.998, 5.614], [0.094, 10.154, 9.883], [5.669, 10.227, 12.833], [6.061, 2.134, 9.917], [8.033, 4.248, 13.16], [8.152, 0.565, 13.554], [2.073, 2.758, 8.537], [4.908, 5.966, 16.723], [3.124, 9.054, 21.8], [4.828, 2.657, 15.889], [1.307, 2.802, 20.018], [1.372, 7.94, 22.085], [10.348, 7.538, 17.816], [6.22, 3.231, 17.441], [10.45, 2.432, 17.707], [8.326, 7.964, 19.899], [7.416, 8.452, 17.196], [2.73, 6.961, 17.651], [8.211, 0.335, 16.305], [10.233, 1.634, 19.395], [3.073, 2.696, 19.117], [9.848, 10.292, 18.768], [10.123, 0.027, 23.188], [8.371, 4.125, 23.614], [4.87, 4.124, 23.622], [3.502, 4.65, 19.217], [8.374, 1.319, 23.563], [1.374, 9.379, 23.612], [3.139, 3.014, 17.024], [4.989, 8.984, 14.921], [9.748, 2.672, 15.051], [10.122, 9.055, 21.799], [8.371, 9.377, 23.614], [4.872, 6.568, 23.564], [3.124, 5.274, 23.19], [10.119, 1.278, 21.604], [3.124, 0.024, 23.191], [1.369, 6.569, 23.557], [4.67, 8.834, 17.413], [1.368, 1.32, 23.561], [6.759, 5.096, 17.016], [9.276, 9.281, 17.279], [6.081, 1.152, 14.988], [6.622, 0.025, 23.19], [3.125, 3.805, 21.799], [8.371, 2.689, 22.088], [6.396, 6.298, 18.653], [6.618, 3.806, 21.801], [3.124, 1.278, 21.608], [4.873, 9.376, 23.618], [6.264, 10.146, 16.515], [6.617, 6.528, 21.608], [4.834, 2.401, 19.936], [6.62, 9.056, 21.798], [8.698, 5.114, 17.56], [10.122, 6.527, 21.604], [8.371, 7.94, 22.088], [6.621, 5.274, 23.192], [9.545, 4.754, 14.996], [4.786, 7.92, 19.957], [3.944, 7.495, 15.922], [8.467, 2.498, 19.88], [1.124, 6.694, 16.431], [1.375, 4.127, 23.614], [3.124, 6.528, 21.607], [4.876, 1.319, 23.566], [2.551, 6.471, 14.907], [8.374, 6.566, 23.558], [3.02, 10.302, 17.213], [4.243, 6.307, 18.803], [10.123, 3.803, 21.799], [4.872, 7.938, 22.089], [1.374, 2.689, 22.087], [10.123, 5.275, 23.187], [4.676, 0.881, 16.968], [6.528, 8.407, 19.148], [1.855, 0.721, 15.767], [4.871, 2.688, 22.091], [6.621, 1.28, 21.606], [5.009, 6.852, 11.64], [6.588, 10.399, 18.596], [5.799, 4.113, 14.842], [9.283, 0.88, 14.829], [1.198, 2.671, 16.181], [8.516, 8.248, 13.059], [2.314, 0.728, 18.697], [10.03, 6.827, 15.131], [7.624, 5.645, 15.135], [1.392, 9.901, 14.569], [10.102, 9.581, 15.371], [1.82, 2.229, 12.681], [9.845, 8.251, 14.124], [0.725, 4.769, 16.142], [1.822, 6.641, 12.9], [10.381, 5.004, 13.134], [2.201, 8.796, 15.957], [9.174, 6.305, 19.11], [6.645, 1.848, 19.299], [0.217, 0.555, 13.555]]}, "structure_after_r2SCAN": {"cell_angstrom": [10.5, 10.5, 29.0], "elements": "O Si O Si O O O Si O O Si Si O O Si Si O Si O Si O O O O O O Si O O Si Si O Si O O O O O O O O O Si O Si Si Si Si O O O O O O O O Si Si O O O O Si Si O O Si O O O O Si O O Hf O Hf O O O O O O O Hf Hf O Hf O O O O O O O O O O O Hf O Hf O O O Hf Hf O Hf O Hf O O O O Hf O O O O O Hf Hf Hf O Hf O Hf O O O O O Hf Hf O Hf Hf Hf O Hf O Hf O Al O O Al In O O O O Al O O Al O In O O In In O", "tags": "10011010111001110001011000111001110010000001100101111000100010110011111012112111111111122212211122222221211122212221212122211111222121122221112211111111111111111111", "positions_angstrom": [[4.007, 1.475, 11.607], [8.084, 5.656, 6.806], [2.458, 1.23, 8.002], [0.379, 1.454, 12.222], [4.017, 5.941, 10.168], [4.621, 7.228, 5.711], [2.51, 3.414, 9.99], [8.967, 0.831, 7.391], [3.993, 7.943, 12.645], [5.642, 7.836, 10.397], [3.372, 4.492, 10.882], [7.81, 8.662, 7.008], [7.625, 8.585, 8.641], [8.369, 7.093, 10.714], [4.391, 9.338, 13.353], [6.454, 9.026, 9.71], [8.011, 5.58, 8.435], [2.859, 3.557, 5.973], [8.404, 7.239, 6.479], [6.657, 4.977, 13.808], [5.014, 1.647, 7.449], [0.889, 8.424, 13.494], [9.703, 2.534, 11.969], [6.356, 9.006, 6.376], [0.539, 3.223, 8.171], [4.599, 8.04, 8.175], [5.314, 2.389, 11.305], [9.128, 4.656, 10.598], [5.978, 6.038, 12.826], [5.016, 5.669, 6.125], [3.93, 6.607, 8.601], [7.327, 9.574, 10.962], [1.238, 7.388, 9.474], [1.705, 7.155, 10.95], [9.648, 1.973, 6.442], [4.716, 5.544, 7.703], [0.795, 0.764, 10.804], [10.43, 6.488, 9.159], [6.643, 5.344, 6.041], [5.637, 10.237, 8.964], [2.336, 6.854, 8.359], [2.965, 3.714, 7.585], [6.07, 1.26, 8.596], [6.395, 2.152, 12.459], [8.467, 8.537, 11.481], [10.417, 3.417, 6.652], [4.815, 8.59, 6.645], [6.578, 0.863, 13.415], [9.85, 0.458, 8.685], [9.778, 9.323, 11.018], [3.675, 2.261, 14.221], [2.772, 4.974, 12.251], [3.015, 10.325, 13.397], [3.967, 4.629, 5.378], [7.546, 1.38, 7.949], [0.984, 8.976, 9.25], [3.127, 1.484, 12.971], [3.644, 0.997, 6.86], [3.87, 9.921, 6.43], [9.304, 4.615, 6.421], [4.839, 3.909, 11.25], [1.226, 3.705, 5.67], [8.98, 6.003, 9.69], [9.318, 4.094, 12.075], [8.76, 9.914, 6.603], [3.258, 1.998, 5.614], [0.073, 10.133, 9.88], [5.6, 10.204, 12.776], [6.007, 2.166, 9.887], [7.989, 4.275, 13.071], [8.089, 0.461, 13.545], [2.073, 2.758, 8.537], [4.836, 5.924, 16.665], [2.881, 9.182, 21.67], [4.752, 2.692, 15.818], [1.043, 2.841, 19.873], [1.129, 8.068, 21.956], [10.295, 7.543, 17.791], [6.141, 3.281, 17.36], [10.281, 2.203, 17.496], [8.141, 8.04, 19.789], [7.28, 8.429, 17.133], [2.64, 6.987, 17.557], [8.134, 0.305, 16.279], [9.973, 1.666, 19.278], [2.851, 2.713, 19.032], [9.682, 10.263, 18.812], [9.88, 0.155, 23.059], [8.128, 4.252, 23.485], [4.627, 4.252, 23.492], [3.127, 4.7, 19.096], [8.131, 1.446, 23.434], [1.131, 9.506, 23.482], [3.034, 3.017, 16.943], [4.906, 8.974, 14.868], [9.66, 2.64, 14.934], [9.878, 9.182, 21.669], [8.128, 9.504, 23.484], [4.629, 6.695, 23.435], [2.88, 5.402, 23.061], [9.876, 1.405, 21.474], [2.881, 0.151, 23.061], [1.126, 6.696, 23.428], [4.599, 8.821, 17.343], [1.125, 1.448, 23.431], [6.737, 5.161, 17.142], [9.141, 9.25, 17.314], [6.025, 1.16, 14.926], [6.379, 0.153, 23.061], [2.882, 3.932, 21.67], [8.127, 2.816, 21.959], [6.136, 6.329, 18.687], [6.375, 3.933, 21.671], [2.881, 1.405, 21.479], [4.63, 9.503, 23.488], [6.181, 10.141, 16.444], [6.374, 6.656, 21.479], [4.638, 2.558, 19.817], [6.377, 9.184, 21.669], [8.554, 5.194, 17.884], [9.879, 6.654, 21.474], [8.128, 8.068, 21.958], [6.378, 5.401, 23.063], [9.477, 4.698, 14.871], [4.531, 8.006, 19.858], [3.876, 7.45, 15.871], [8.24, 2.574, 19.752], [1.018, 6.634, 16.397], [1.132, 4.254, 23.484], [2.88, 6.655, 21.477], [4.632, 1.446, 23.437], [2.45, 6.404, 14.888], [8.13, 6.693, 23.428], [2.957, 10.296, 17.138], [4.042, 6.304, 18.795], [9.88, 3.93, 21.669], [4.629, 8.065, 21.96], [1.131, 2.816, 21.957], [9.88, 5.402, 23.058], [4.599, 0.894, 16.882], [6.317, 8.421, 19.072], [1.799, 0.695, 15.692], [4.628, 2.815, 21.961], [6.378, 1.407, 21.477], [4.991, 6.856, 11.629], [6.457, 10.423, 18.518], [5.653, 4.027, 14.598], [9.206, 0.83, 14.827], [1.12, 2.632, 16.089], [8.464, 8.197, 13.044], [2.236, 0.731, 18.602], [9.943, 6.763, 15.075], [7.549, 5.487, 15.166], [1.323, 9.855, 14.55], [10.031, 9.532, 15.387], [1.737, 2.209, 12.65], [9.772, 8.229, 14.131], [0.561, 4.714, 16.143], [1.768, 6.624, 12.886], [10.363, 4.927, 13.044], [2.159, 8.777, 15.869], [9.282, 6.388, 19.327], [6.419, 1.885, 19.187], [0.145, 0.504, 13.534]]}, "run_times": ["melt and quench of 2 cells with the learned potential PET-MAD, 64 runs (164 atoms): 1,983 to 5,738 s each on 4 vCPUs (AMD EPYC, Intel Xeon).", "r²SCAN relaxation, 128 runs (164 atoms): 97 to 1,461 s each on 16 vCPUs (AMD EPYC, Intel Xeon).", "HSE06 single point, 4 runs (164 atoms): 412 to 609 s each on 16 vCPUs (AMD EPYC)."]}